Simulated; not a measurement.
{"formula": "CaO", "space_group": "Fm-3m", "property": "surface energy and band edges", "of": {"face": "(1 0 0)", "termination": "CaO, with CaO at 2.40 Å beneath it as cut"}, "method": {"name": "r²SCAN on a slab, with HSE06 for the band edges that are marked so", "program": "dft", "known_error": "In our tests on ten faces, ionisation energies were on average 0.4 eV off in HSE06 and 0.8 in r²SCAN, and up to 1.1 and 1.7 too low (MgO), and seven faces' affinities 0.3 and 0.4 eV off on average, and up to 0.9 and 1.2; the surface energy is untested."}, "notes": ["The band edges are the crystal's own, and leave out the face's states in the gap.", "The cut breaks 17.4 Ca–O (2.40 Å) bonds per nm², for the two new faces together.", "The slab is bare and stoichiometric. A learned potential (PET-OMat) chose its cut and starting positions, from which r²SCAN relaxed it, with its middle held. A reconstruction may have been missed.", "The remaining notes are on the crystal's structure and ground state.", "The gap in r²SCAN is typically 20 to 30% too narrow, by our tests."], "values": {"surface_energy_J_per_m2": 0.79, "ionisation_energy_eV": 4.4, "electron_affinity_eV": 0.2, "ionisation_energy_hse06_eV": 5.01, "electron_affinity_hse06_eV": -0.3, "gap_at_face_eV": 3.49, "filled_surface_states_above_valence_top_eV": 0.14, "empty_surface_states_below_conduction_bottom_eV": 0.57, "tensile_surface_stress_averaged_over_directions_N_per_m": 2.0, "outer_atoms_move_out_from_slab_middle_A": {"Ca": -0.03, "O": -0.05}}, "measured": ["Measured on CaO (Fm-3m): electron affinity 0.8 eV (approximate).", "Measured on CaO (Fm-3m): electron affinity 1 eV.", "Measured on CaO (Fm-3m): mean surface energy 1.31 J/m² (298 K, surface enthalpy)."], "structure": {"cell": {"a": 4.795}, "sites": [["Ca", "4a", 0, 0, 0], ["O", "4b", 0.5, 0.5, 0.5]], "relaxed_in": "r²SCAN", "starting_structure": "a measured one from the Crystallography Open Database", "slab": {"atoms": 20, "thickness_A": 24.0, "surface_cell": {"a": 3.39, "b": 3.39, "gamma": 90.0}}}, "ground_state": {"method": "r²SCAN", "program": "dft", "energy_above_hull_meV_per_atom": 0, "magnetic_order": "none"}, "run_times": {"this_property": ["The learned potential PET-OMat, first guess at the structure, which DFT may not use (2 atoms): 8 s on 4 vCPUs (AMD EPYC).", "The learned potential PET-OMat, screening and relaxations of candidate slabs, 3 runs (at most 128 atoms): from 22 s to 40 s (both of those: 1 face) on 16 vCPUs, summing to 89 s.", "r²SCAN relaxation in a fixed cell, 3 runs (cell with vacuum): from 15 s (20 atoms, 25 k-points, 2 steps) to 39 s (18 atoms, 20 k-points, 4 steps) on 4 vCPUs (AMD EPYC), summing to 72 s.", "r²SCAN relaxation in a fixed cell, 7 runs (cell with vacuum): from 10 s (24 atoms, 20 k-points, 3 steps) to 96 s (80 atoms, 8 k-points, 3 steps) on 16 vCPUs (AMD EPYC), summing to 5.0 min.", "r²SCAN single point, 13 runs: from 2 s (2 atoms, 396 k-points) to 38 s (30 atoms, 9 k-points, cell with vacuum) on 4 vCPUs (AMD EPYC), summing to 2.1 min.", "r²SCAN single point, 7 runs (cell with vacuum): from 7 s (36 atoms, 15 k-points) to 33 s (80 atoms, 10 k-points) on 16 vCPUs, summing to 2.2 min.", "r²SCAN single point with band energies, 5 runs (cell with vacuum): from 5 s (20 atoms, 36 k-points, bands at 28 k-points) to 2.5 min (80 atoms, 10 k-points, bands at 18 k-points) on 16 vCPUs (AMD EPYC), summing to 3.5 min.", "r²SCAN single point with band energies (2 atoms, 6×6×6 k-mesh, bands at 1 k-point): 1 s on 4 vCPUs (AMD EPYC).", "HSE06 single point, 6 runs: from 2 s (2 atoms, 6×6×6 k-mesh) to 8.8 min (60 atoms, 6 k-points, cell with vacuum) on 16 vCPUs, summing to 16 min.", "Together these used 7.9 vCPU-hours.", "These runs were for 5 cuts of its faces together."]}}